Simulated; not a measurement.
{"formula": "K3Mg2PuCl9", "space_group": "P-3m1", "property": "relaxed structure and formation energy", "method": {"name": "r²SCAN+U (U = 1 eV on Pu)", "program": "dft", "known_error": "On 18 oxides and halides of Np and Pu in our tests, each left out of the fit of its elements' energies, it missed measured formation enthalpies by 0.04 eV per atom on average, but, partly against estimated enthalpies, it put some halides 0.05 to 0.27 too low."}, "notes": ["A learned potential took the relaxation's first steps, and DFT finished it. No distortion of lower symmetry was looked for, except any that an order of spins or orbitals brings, so the crystal may be unstable against one.", "The values with spin–orbit coupling rest on a further run, with no atom moved and the spins started along c. All the others leave it out.", "The hull is built from a list of measured and predicted phases of these elements, in the same method. Most of those were relaxed by a learned potential and then loosely by DFT, which in a few left the potential's cell as it was.", "The energies of the metals with a U, and of O₂, F₂ and Cl₂, each have a shift that is fitted to measured formation enthalpies.", "The density takes Pu's mass number as 244.", "A label such as K1 counts that element's sites, in the structure's order.", "The formation energy is relative to bcc K, hcp Mg, Pu's fitted energy and Cl₂'s fitted energy.", "Our list of phases has no other structure of this formula, so none was compared.", "In our tests, r²SCAN+U put plutonium's dihalides, Pu₂Cl₅ and Pu₂Br₅ 40 to 110 meV per atom below mixtures of the metal and the trihalide. That is doubtful, since a study of the phase diagram of Pu and PuCl₃ found no lower chloride (Los Alamos report LADC-5728).", "The moments on plutonium are the spins alone, without the orbital moment, which opposes the spin and is usually as large or larger. The real moments on plutonium, and their order, may be quite different, or they may vanish. With five 5f electrons plutonium's real moment is about 1 μB at most, and with six it is zero, so a larger spin here doesn't mean a larger real moment.", "Plutonium has no stable isotope, so this crystal is radioactive.", "Its two gaps alone don't show whether spin–orbit coupling has inverted the bands.", "The formation energy isn't corrected for spin–orbit coupling.", "In our tests on NpO₂ and PuO₂, the gap in r²SCAN+U was 0.9 to 1.4 eV too narrow (against the measured gaps in McCleskey et al., J. Appl. Phys. 113, 013515, 2013).", "With spin–orbit coupling a gap in r²SCAN+U is usually too narrow, unless the bands are inverted, so it needn't be nearer the real one than the gap without.", "r²SCAN+U can choose the wrong magnetic order, or give one to a crystal that really has none."], "caution": "Some of these results are doubtful; see the notes after them.", "values": {"formation_energy_eV_per_atom": -2.175, "energy_above_hull_meV_per_atom": 60, "band_gap_eV": 0.55, "gap_is_direct": true, "least_direct_gap_eV": 0.55, "density_g_per_cm3": 2.87, "volume_Å3_per_atom": 28.07, "magnetic_order": "ferromagnetic", "kind_of_order_is_decided_in_this_method": false, "net_moment_μB_per_formula_unit": 6.0, "band_gap_with_spin_orbit_eV": 0.17, "dimensions_of_bonding": 3, "is_polar": false, "nearest_neighbours_Å": {"Mg–Cl": 2.45, "Pu–Cl": 2.82, "K–Cl": 3.32}, "neighbours": {"K1": "12 Cl (6 at 3.57 and 6 at 3.60 Å) [KCl₁₂ cuboctahedron]", "K2": "9 Cl (3 at 3.32 and 6 at 3.61 Å)", "Mg": "6 Cl (3 at 2.45 and 3 at 2.55 Å) [MgCl₆ octahedron]", "Pu": "6 Cl at 2.82 Å [PuCl₆ octahedron, angles 82 to 98°]", "Cl1": "2 Mg at 2.55 Å (180° apart) and 4 K (2 at 3.32 and 2 at 3.60 Å)", "Cl2": "1 Mg at 2.45 Å, 1 Pu at 2.82 Å and 3 K (1 at 3.57 and 2 at 3.61 Å)"}, "lowest_mixture_of_other_formulas": [{"formula": "KMgCl3", "space_group": "Pnma", "share_of_atoms": 0.524, "formation_energy_eV_per_atom": -2.209, "structure_is_from": "Alexandria"}, {"formula": "K2PuCl5", "space_group": "Pnma", "share_of_atoms": 0.381, "formation_energy_eV_per_atom": -2.403, "structure_is_from": "the Materials Project"}, {"formula": "Pu2Cl5", "space_group": "C2/c", "share_of_atoms": 0.067, "formation_energy_eV_per_atom": -2.451, "structure_is_from": "OQMD"}, {"formula": "Mg", "share_of_atoms": 0.029}], "energy_above_that_mixture_meV_per_atom": 60}, "structure": {"cell": {"a": 7.204, "c": 9.368}, "sites": [["K", "1a", 0, 0, 0], ["K", "2d", "1/3", "2/3", 0.2756], ["Mg", "2d", "1/3", "2/3", 0.8433], ["Pu", "1b", 0, 0, 0.5], ["Cl", "3e", 0.5, 0, 0], ["Cl", "6i", 0.1716, 0.8284, 0.6954]], "relaxed_in": "r²SCAN+U (U = 1 eV on Pu)", "before_relaxation": {"source": "a calculated one from the Alexandria database", "space_group": "P-3m1", "cell": {"a": 7.29, "c": 9.313}, "sites": [["K", "1a", 0, 0, 0], ["K", "2d", "1/3", "2/3", 0.2847], ["Mg", "2d", "1/3", "2/3", 0.8419], ["Pu", "1b", 0, 0, 0.5], ["Cl", "3e", 0.5, 0, 0], ["Cl", "6i", 0.1722, 0.8278, 0.6895]]}}, "notes_on_the_results": {"notes": ["Through its 6 Cl, Mg shares corners with 3 Mg (Mg–Cl–Mg 180°) and 3 Pu. Through its 6 Cl, Pu shares corners with 6 Mg. That count leaves out K.", "The magnetic order is undecided, since the lowest states are too close to rank with confidence. The spins lie 7.2 Å or more apart and hardly couple, so they would be paramagnetic at all but the lowest temperatures.", "The gap depends on the order: in r²SCAN+U and on the same k-points, another state, with opposed spins and no net moment, has a gap that is 0.09 eV wider.", "An order of the f orbitals shifts atoms by up to 0.02 Å, which is averaged out in the structure that is given.", "Occupations of the f shells' natural orbitals, out of 1 for each spin, with U = 1 eV on Pu: Pu, majority 1.00 × 2, 0.99 × 3, 0.98, 0.03 and minority 0.02 × 2, 0.01 × 4, 0.00. These 5f orbitals are found without spin–orbit coupling, which would mix them, so the real states are combinations of them.", "The electrons with a U may settle in several states, and this is the lowest that a search found in this cell. The orbitals with a U have less symmetry than the starting structure, and the atoms were free to follow.", "The band gap is direct, at Γ. Both edges of the gap belong to the majority spin."]}, "run_times": {"relaxation_and_ground_state": ["The learned potential PET-OMat, first guess at the structure, which DFT may not use (15 atoms): 12 s on 4 vCPUs (AMD EPYC).", "r²SCAN+U single point, 10 runs (15 atoms, spin-polarised): from 43 s (18 k-points, light settings) to 4.0 min (36 k-points) on 4 vCPUs, summing to 16 min.", "r²SCAN+U single point, 9 runs (spin-polarised): from 14 s (30 atoms, 24 k-points, light settings) to 1.9 min (15 atoms, 128 k-points) on 16 vCPUs, summing to 5.3 min.", "r²SCAN+U search for the lowest filling of the orbitals, 3 runs (15 atoms, 9 k-points, spin-polarised, light settings): 31 s to 3.3 min each on 4 vCPUs (Intel Xeon), summing to 4.5 min.", "r²SCAN+U relaxation, 5 runs (spin-polarised): from 95 s (15 atoms, 48 k-points, 4 steps) to 6.3 min (15 atoms, 4×4×4 k-mesh, 13 steps) on 16 vCPUs (Intel Xeon), summing to 19 min.", "r²SCAN+U single point with band energies, 3 runs (15 atoms, spin-polarised): from 24 s (36 k-points, bands at 10 k-points) to 2.0 min (84 k-points, bands at 5 k-points) on 16 vCPUs (Intel Xeon), summing to 3.5 min.", "r²SCAN+U+SOC single point with band energies, 2 runs (15 atoms, 36 k-points): 7.7 min (bands at 10 k-points) and 15 min (with a search for the band edges over many further k-points) on 16 vCPUs (Intel Xeon).", "Together these used 15 vCPU-hours."]}}